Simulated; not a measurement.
{"formula": "LiZnPO4·H2O", "space_group": "Pna2_1", "property": "surface energy and band edges", "of": {"face": "(1 0 0)", "termination": "H (out of OH2), with OH (out of OH2) at 0.48 Å, O at 0.74 Å, Zn at 1.60 Å and PO at 2.02 Å beneath it as cut"}, "method": {"name": "r²SCAN on a slab, with HSE06 for the band edges that are marked so", "program": "dft", "known_error": "In our tests on ten faces, ionisation energies were on average 0.4 eV off in HSE06 and 0.8 in r²SCAN, and up to 1.1 and 1.7 too low (MgO), and seven faces' affinities 0.3 and 0.4 eV off on average, and up to 0.9 and 1.2; the surface energy is untested."}, "notes": ["The band edges are the crystal's own, and leave out the face's states in the gap.", "The cut isn't flat, but goes round some atoms.", "The cut breaks 5.1 Zn–O (1.92 Å) bonds per nm², besides 10.1 H···O (2.02 to 2.04 Å) hydrogen bonds, for the two new faces together.", "The slab is bare and stoichiometric. A learned potential (PET-OMat) chose its cut and starting positions, from which r²SCAN relaxed it, with its middle held. A reconstruction may have been missed.", "The remaining notes are on the crystal's structure and ground state.", "The gap in r²SCAN is typically 20 to 30% too narrow, by our tests."], "caution": "Some of these results are doubtful; see the notes after them.", "values": {"surface_energy_J_per_m2": 0.64, "ionisation_energy_eV": 7.32, "electron_affinity_eV": 2.43, "ionisation_energy_hse06_eV": 8.21, "electron_affinity_hse06_eV": 1.99, "gap_at_face_eV": 4.37, "filled_surface_states_above_valence_top_eV": 0.52, "tensile_surface_stress_averaged_over_directions_N_per_m": -0.2, "outer_atoms_move_out_from_slab_middle_A": {"H": 0.19}}, "structure": {"cell": {"a": 10.789, "b": 7.946, "c": 4.978}, "sites": [["Li", "4a", 0.1906, 0.1881, 0], ["Zn", "4a", 0.1237, 0.3786, 0.4998], ["H", "4a", -0.0168, 1.0039, 0.6118], ["H", "4a", 0.025, 0.8228, 0.5804], ["P", "4a", 0.1636, 0.5942, 0.9964], ["O", "4a", 0.0221, 0.0904, 0.9874], ["O", "4a", 0.0436, 0.6866, 0.9199], ["O", "4a", 0.1613, 0.4142, 0.8773], ["O", "4a", 0.1788, 0.5794, 0.3039], ["O", "4a", 0.2263, 0.1917, 0.3777]], "relaxed_in": "r²SCAN", "starting_structure": "a calculated one from the Materials Project", "slab": {"atoms": 80, "thickness_A": 21.6, "surface_cell": {"a": 4.98, "b": 7.95, "gamma": 90.0}}}, "ground_state": {"method": "r²SCAN", "program": "dft", "energy_above_hull_meV_per_atom": 11, "magnetic_order": "none"}, "notes_on_the_results": {"notes": ["Relaxing moves H atoms by up to 1.2 Å, so the values are of a face that has rearranged, and may no longer end as it was cut.", "The remaining notes are on the crystal's structure and ground state.", "Another structure of this formula, a measured one (COD 7028168) in space group Pca2_1, lies 5 meV per atom below the crystal."]}, "run_times": {"this_property": ["The learned potential PET-OMat, first guess at the structure, which DFT may not use (40 atoms): 12 s on 4 vCPUs (AMD EPYC).", "The learned potential PET-OMat, screening and relaxations of candidate slabs, 4 runs: from 2.1 min (at most 128 atoms, 1 face) to 21 min (at most 128 atoms, 10 faces) on 16 vCPUs, summing to 39 min.", "r²SCAN relaxation in a fixed cell, 8 runs (cell with vacuum): from 27 s (80 atoms, 12 k-points, 7 steps) to 77 s (120 atoms, 8 k-points, 10 steps) on 16 vCPUs, summing to 7.0 min.", "r²SCAN single point, 11 runs (cell with vacuum): from 9 s (80 atoms, 3 k-points) to 46 s (120 atoms, 10 k-points) on 16 vCPUs (AMD EPYC), summing to 4.8 min.", "r²SCAN single point, 4 runs (40 atoms): from 13 s (6 k-points, cell with vacuum) to 32 s (40 k-points) on 4 vCPUs, summing to 88 s.", "r²SCAN single point with band energies, 4 runs (cell with vacuum): from 49 s (80 atoms, 15 k-points, bands at 22 k-points) to 95 s (120 atoms, 10 k-points, bands at 18 k-points) on 16 vCPUs (AMD EPYC), summing to 5.2 min.", "r²SCAN single point with band energies, 2 runs (40 atoms, bands at 1 k-point): 21 s (18 k-points) and 26 s (30 k-points) on 4 vCPUs (Intel Xeon).", "HSE06 single point with band energies (40 atoms, 18 k-points, bands at 1 k-point): 26 s on 16 vCPUs (AMD EPYC).", "HSE06 single point, 4 runs (cell with vacuum): from 28 s (40 atoms, 6 k-points) to 2.4 min (80 atoms, 6 k-points) on 16 vCPUs, summing to 5.2 min.", "Together these used 17 vCPU-hours.", "These runs were for 4 cuts of its faces together."]}}